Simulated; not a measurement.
{"series": "one dangling bond's passivants (at H184, a dangling bond on C, backed by three Si) in a stack of nitrided SiO₂ on the polar faces of 4H-SiC, by the passivant", "what_changes": "the passivant", "about": "These values are gathered from the members' own records, and the series may have further members that aren't given here. A pair of members is compared in the methods that have both. The methods disagree on it if two put it in opposite orders, each by more than any stated margin, and it's otherwise too close to tell if one is within that margin. Signs are counted likewise. A percentage is null where the mean size is within the margin. Agreement between methods doesn't show that they're right.", "quantities": [{"quantity": "the binding energy against the free atoms or radicals, in eV, with the Fermi level at mid-gap in 4H-SiC", "methods_and_checks": ["Plane-wave PAW DFT, with waves that fade out about a cutoff of 510 eV and end at 561, the one k-point (¼, ¼, ¼) and 0.01 eV of Gaussian smearing. The meta-GGA r²SCAN and the screened hybrid HSE06 each relaxed all the atoms, at a fixed lattice. The learned potential PET-MAD proposed the forms. Each defect is in its lowest held charge, and a group such as OH is whole unless a note says otherwise. A layer's band edges are calculated apart, in the same functional on a k-mesh, and lined up by the potential at its inner atoms. They are the bulk material's, and lack a thin layer's confinement, though a monolayer's are those of the lone sheet. A crystal's have r²SCAN's shift from spin–orbit coupling, which nothing else has, and a glass's lie in the tails of its bands. Against 10 measured activation energies of H₂'s reaction with dangling bonds and of the H's loss, with zero-point terms, HSE06 was 0.35 eV off on average (16% of their size). That missed our marks, but beat predicting no change between like cases. The others' mean misses were: HISS 0.36 eV (17%), r²SCAN 0.39 eV (18%). At the Si and Ge of a channel, its barriers counted from H₂ in the gas were on average 0.33 eV too low (21%), and its energies to free an H atom 0.48 eV too high (18%). Some of the measured barriers count from H₂ dissolved in the oxide, which could move that first error by 0.1 eV (6%) either way. Those are all in Si, SiGe, SiC or SiO₂, and no other material's, passivant's or step's energy was checked. r²SCAN's anharmonic X–H stretches were on average 2.6% from 12 measured ones, some of them on free surfaces. That failed our check, as it did no better between like cases than predicting no change. Against 10 measured levels of dangling bonds at Si and SiC under SiO₂, HSE06 was 0.58 eV off on average (28% of the gap). That failed our check, as it did no better between like cases than predicting no change. On Si its +1/0 levels were on average 0.31 eV too low (28%), and its 0/−1 levels 0.13 eV too high (12%). On SiC those of a C adatom over a second-layer C, which may not be the measured centre, were 2.01 eV too high (62%). On the hollow site, which was tried afterwards, its +1/0 level was 0.43 eV too low (13%), and its 0/−1 level 0.92 eV too high (28%). Against 46 measured levels of main-group defects in bulk crystals, placed in the middle of such stacks' channels, HSE06 gave a value for 43, and was 0.13 eV off on average (7% of the gap). That missed our marks, but beat predicting no change between like cases. Against 24 measured levels of transition metals placed likewise, HSE06 was 0.18 eV off on average (13% of the gap). That passed our check. Against 9 measured levels in insulators, which are less surely assigned, HSE06 gave a value for 7, and was 0.54 eV off on average (8% of the insulator's calculated gap), mostly too low. That missed our marks, but beat predicting no change between like cases. Against 36 measured valence offsets at insulators, HSE06 was 0.73 eV off on average (36% of their size), mostly too low. That missed our marks, but beat predicting no change between like cases. HSE06's isotropic hyperfine couplings were a median of 22% from 9 measured ones. That missed our marks, but beat predicting no change between like cases."], "members": [{"member": "F", "note": "The stack was built round an H atom at this site, so a larger passivant may have less room than one that was there as the insulator grew.", "HSE06": 3.57, "HISS": 3.56, "r²SCAN": 3.67}, {"member": "H", "HSE06": 4.32, "HISS": 4.34, "r²SCAN": 4.28}], "agreement": {"margin": 0.05, "all methods": {"on_each_member's_sign": {"agree": 2, "disagree": 0}, "on_each_pair's_order": {"agree": 1, "disagree": 0}}, "HISS against HSE06": {"on_each_member's_sign": {"agree": 2, "disagree": 0}, "on_each_pair's_order": {"agree": 1, "disagree": 0}, "mean_difference": 0.005, "mean_absolute_difference_as_percent_of_the_mean_size": 0.4, "mean_absolute_difference_in_changes_between_members_as_percent_of_their_mean_size": 4.0}, "r²SCAN against HSE06": {"on_each_member's_sign": {"agree": 2, "disagree": 0}, "on_each_pair's_order": {"agree": 1, "disagree": 0}, "mean_difference": 0.03, "mean_absolute_difference_as_percent_of_the_mean_size": 1.8, "mean_absolute_difference_in_changes_between_members_as_percent_of_their_mean_size": 18.7}}}, {"quantity": "the energy that passivation takes up, in eV, with atoms exchanged with their elements and the Fermi level at mid-gap in 4H-SiC", "methods_and_checks": ["Plane-wave PAW DFT, with waves that fade out about a cutoff of 510 eV and end at 561, the one k-point (¼, ¼, ¼) and 0.01 eV of Gaussian smearing. The meta-GGA r²SCAN and the screened hybrid HSE06 each relaxed all the atoms, at a fixed lattice. The learned potential PET-MAD proposed the forms. Each defect is in its lowest held charge, and a group such as OH is whole unless a note says otherwise. A layer's band edges are calculated apart, in the same functional on a k-mesh, and lined up by the potential at its inner atoms. They are the bulk material's, and lack a thin layer's confinement, though a monolayer's are those of the lone sheet. A crystal's have r²SCAN's shift from spin–orbit coupling, which nothing else has, and a glass's lie in the tails of its bands. Against 10 measured activation energies of H₂'s reaction with dangling bonds and of the H's loss, with zero-point terms, HSE06 was 0.35 eV off on average (16% of their size). That missed our marks, but beat predicting no change between like cases. The others' mean misses were: HISS 0.36 eV (17%), r²SCAN 0.39 eV (18%). At the Si and Ge of a channel, its barriers counted from H₂ in the gas were on average 0.33 eV too low (21%), and its energies to free an H atom 0.48 eV too high (18%). Some of the measured barriers count from H₂ dissolved in the oxide, which could move that first error by 0.1 eV (6%) either way. Those are all in Si, SiGe, SiC or SiO₂, and no other material's, passivant's or step's energy was checked. r²SCAN's anharmonic X–H stretches were on average 2.6% from 12 measured ones, some of them on free surfaces. That failed our check, as it did no better between like cases than predicting no change. Against 10 measured levels of dangling bonds at Si and SiC under SiO₂, HSE06 was 0.58 eV off on average (28% of the gap). That failed our check, as it did no better between like cases than predicting no change. On Si its +1/0 levels were on average 0.31 eV too low (28%), and its 0/−1 levels 0.13 eV too high (12%). On SiC those of a C adatom over a second-layer C, which may not be the measured centre, were 2.01 eV too high (62%). On the hollow site, which was tried afterwards, its +1/0 level was 0.43 eV too low (13%), and its 0/−1 level 0.92 eV too high (28%). Against 46 measured levels of main-group defects in bulk crystals, placed in the middle of such stacks' channels, HSE06 gave a value for 43, and was 0.13 eV off on average (7% of the gap). That missed our marks, but beat predicting no change between like cases. Against 24 measured levels of transition metals placed likewise, HSE06 was 0.18 eV off on average (13% of the gap). That passed our check. Against 9 measured levels in insulators, which are less surely assigned, HSE06 gave a value for 7, and was 0.54 eV off on average (8% of the insulator's calculated gap), mostly too low. That missed our marks, but beat predicting no change between like cases. Against 36 measured valence offsets at insulators, HSE06 was 0.73 eV off on average (36% of their size), mostly too low. That missed our marks, but beat predicting no change between like cases. HSE06's isotropic hyperfine couplings were a median of 22% from 9 measured ones. That missed our marks, but beat predicting no change between like cases."], "members": [{"member": "F", "note": "The stack was built round an H atom at this site, so a larger passivant may have less room than one that was there as the insulator grew.", "HSE06": -2.79, "HISS": -2.92, "r²SCAN": -2.82}, {"member": "H", "HSE06": -2.05, "HISS": -2.08, "r²SCAN": -1.94}], "agreement": {"margin": 0.05, "all methods": {"on_each_member's_sign": {"agree": 2, "disagree": 0}, "on_each_pair's_order": {"agree": 1, "disagree": 0}}, "HISS against HSE06": {"on_each_member's_sign": {"agree": 2, "disagree": 0}, "on_each_pair's_order": {"agree": 1, "disagree": 0}, "mean_difference": -0.08, "mean_absolute_difference_as_percent_of_the_mean_size": 3.3, "mean_absolute_difference_in_changes_between_members_as_percent_of_their_mean_size": 13.5}, "r²SCAN against HSE06": {"on_each_member's_sign": {"agree": 2, "disagree": 0}, "on_each_pair's_order": {"agree": 1, "disagree": 0}, "mean_difference": 0.04, "mean_absolute_difference_as_percent_of_the_mean_size": 2.9, "mean_absolute_difference_in_changes_between_members_as_percent_of_their_mean_size": 18.9}}}]}